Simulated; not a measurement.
{"formula": "SrLa2In3", "space_group": "P4/mmm", "property": "electric field gradients and quadrupole couplings", "method": {"name": "r²SCAN", "program": "dft", "known_error": "In our tests on 74 crystals, 83 quadrupole couplings of various elements lay typically 10% from the measured ones, and within 25% four times in five, though small ones can be far off."}, "notes": ["The gradients are for atoms at rest. Vzz is the tensor's principal value of largest size. A coupling is the size of eQVzz/h, for the isotope's tabulated quadrupole moment Q (Stone, IAEA, INDC(NDS)-0833, 2021). A site's number counts its element's sites in the structure's order.", "Spin–orbit coupling is left out, which can move the gradients at and beside In. In our tests it moved some heavy elements' by next to nothing, and Bi's in Bi₂Se₃ by over half."], "caution": "Some of these results are doubtful; see the notes after them.", "values": {"sites": {"Sr": {"Vzz_1e21_V_per_m2": -0.76, "asymmetry": 0.0, "isotope": "87Sr", "quadrupole_coupling_size_MHz": 5.6, "highest_NQR_line_MHz": 0.934}, "La": {"Vzz_1e21_V_per_m2": 3.61, "asymmetry": 0.0, "isotope": "139La", "quadrupole_coupling_size_MHz": 18.0, "highest_NQR_line_MHz": 3.85}, "In1": {"Vzz_1e21_V_per_m2": 3.31, "asymmetry": 0.0, "Vzz_axis": "along c (towards a neighbouring In)", "isotope": "115In", "quadrupole_coupling_size_MHz": 61.7, "highest_NQR_line_MHz": 10.3}, "In2": {"Vzz_1e21_V_per_m2": 1.23, "asymmetry": 0.0, "Vzz_axis": "along c", "isotope": "115In", "quadrupole_coupling_size_MHz": 22.9, "highest_NQR_line_MHz": 3.82}}}, "structure": {"cell": {"a": 4.012, "c": 11.875}, "sites": [["Sr", "1a", 0, 0, 0], ["La", "2g", 0, 0, 0.3335], ["In", "1d", 0.5, 0.5, 0.5], ["In", "2h", 0.5, 0.5, 0.1759]], "relaxed_in": "r²SCAN", "starting_structure": "a calculated one from the Alexandria database"}, "ground_state": {"method": "r²SCAN", "program": "dft", "energy_above_hull_meV_per_atom": 31, "magnetic_order": "none"}, "notes_on_the_results": {"notes": ["At In2, a coarser mesh of k-points changes the gradient by 5%.", "By Löwdin's projections, In1's p orbital along the axis of Vzz holds 0.67 electrons, and the two across it 0.73 each on average; In2's p orbital along the axis of Vzz holds 0.72 electrons, and the two across it 0.73 each on average. These counts move charge from anions to cations, so they compare only between sites with like neighbours, and to about 0.03 electron. In our tests an imbalance of under 0.2 electron followed the gradient poorly.", "At Sr and La, a coarser mesh of k-points may change the gradient by up to a quarter, or by 0.04 × 10²¹ V/m² where it is small."]}, "run_times": {"this_property": ["r²SCAN single point with electric field gradients (6 atoms, 2,000 k-points): 13 s on 16 vCPUs (AMD EPYC).", "r²SCAN single point with electric field gradients (6 atoms, 968 k-points): 18 s on 4 vCPUs (AMD EPYC).", "r²SCAN single point (6 atoms, 432 k-points): 18 s on 4 vCPUs (AMD EPYC).", "Together these used 5.9 vCPU-minutes."]}}